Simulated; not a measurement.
{"formula": "Rb2PmUTe4", "space_group": "P2/m", "property": "magnetic ground state among collinear orders", "method": {"name": "r²SCAN+rVV10", "program": "our DFT code", "known_error": "On compounds of Ce, Yb and the actinides in our tests, it told rightly whether a magnet has a net moment or is an antiferromagnet in 29 of 41, and gave moments to 30 of 43 that have no magnetic order. Its competing phases and elements may have used any of our builds. Put on one zero, their energies agreed within 0.13 meV per atom in nine of ten, but about one magnetic run in fifty ended in another state."}, "notes": ["The moments are spins alone, and a site's is that within a sphere whose radius is about 0.4 of its atom's shortest bond.", "A label such as Te2 counts that element's sites, in the structure's order.", "The values with spin–orbit coupling rest on a further run, with no atom moved and the spins started along c. All the others leave it out. That run, and the one without it on the same k-points, are VASP's in r²SCAN, since our DFT code can't add it with our PAW files that hold 4f electrons in the core. VASP's hold them there too. A small change in an actinide's spin doesn't show that the coupling matters little.", "Pm is calculated as trivalent, with its 4f electrons held in the core, so their moment and levels are left out. Its PAW file is pslibrary's, regenerated with an added f projector that was set by agreement with VASP.", "A partly filled 5f shell has several states in r²SCAN, and a calculation can end in one that is up to 0.1 eV per atom above the lowest, with another gap and another ranking of the magnetic orders.", "The moments on uranium are the spins alone, without the orbital moment, which opposes the spin and is usually as large or larger. The real moments on uranium, and their order, may be quite different, or they may vanish.", "Spin–orbit coupling, which is left out, splits the 5f bands of uranium, and may change the band gap markedly.", "Without spin–orbit coupling, a narrow gap in r²SCAN+rVV10 of a compound of Sb, Te, Hg or Tl can be too wide as well as too narrow."], "caution": "Some of these results are doubtful; see the notes after them.", "values": {"magnetic_order_without_4f_moments": "ferromagnetic", "kind_of_order_is_decided_in_this_method": false, "net_moment_without_4f_moments_μB_per_formula_unit": 3.0, "magnetisation_without_4f_moments_T": 0.11, "site_moments_without_4f_moments_μB": {"U": 2.82, "Te2": -0.03}, "list_of_orders": [{"order": "spins opposed in none of the U–U pairs at 4.60 Å, none at 7.97 Å and all at 8.85 Å", "energy_meV_per_magnetic_atom": -17.8}, {"order": "spins opposed in all of the U–U pairs at 4.60 Å, all at 7.97 Å and none at 8.85 Å", "energy_meV_per_magnetic_atom": -15.1}, {"order": "spins opposed in none of the U–U pairs at 4.60 Å, all at 7.97 Å and none at 8.85 Å", "energy_meV_per_magnetic_atom": -14.3}, {"order": "spins opposed in all of the U–U pairs at 4.60 Å, none at 7.97 Å and none at 8.85 Å", "energy_meV_per_magnetic_atom": -14.2}, {"order": "parallel spins", "energy_meV_per_magnetic_atom": 0}]}, "structure": {"cell": {"a": 7.973, "b": 4.602, "c": 8.852, "beta": 107.44}, "sites": [["Rb", "1a", 0, 0, 0], ["Rb", "1e", 0.5, 0.5, 0], ["Pm", "1f", 0, 0.5, 0.5], ["U", "1g", 0.5, 0, 0.5], ["Te", "2m", 0.2342, 0, 0.707], ["Te", "2n", 0.2624, 0.5, 0.2924]], "relaxed_in": "r²SCAN+rVV10", "starting_structure": "a calculated one from the Alexandria database"}, "ground_state": {"method": "r²SCAN+rVV10", "program": "our DFT code", "energy_above_hull_meV_per_atom": 0}, "notes_on_the_results": {"notes": ["By their coarse meshes of k-points, the list's energies can be several meV off.", "The magnetic order is undecided, since the lowest states are too close to rank with confidence. One of them has opposed spins and no net moment, and the values are for another.", "This is the lowest state found from nine collinear starts. The list's distances and energies, per U, are from rougher runs with fewer k-points, on the structure relaxed from parallel spins. With the full k-points, and relaxed only where that promised a gain, the best other state lies 0.1 meV per U higher. The gap depends on the order: in r²SCAN+rVV10 and on the same k-points, another state, with opposed spins and no net moment, has a gap that is 0.07 eV wider. The list leaves out further states, from −14.1 up.", "Started afresh as the opposed orders were, parallel spins lie at −17.8 meV per U too, with another filling of the orbitals. So the differences from parallel spins in the list aren't couplings of the spins, and the order is in doubt.", "A further run in VASP shows that spin–orbit coupling may open, close or invert a gap in the ground state."]}}